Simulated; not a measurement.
{"formula": "NiRh3Zn6", "space_group": "P2_1/m", "property": "Bader charges", "method": {"name": "r²SCAN, with Bader's analysis of the density", "program": "our DFT code", "known_error": "In our tests on over 100 crystals, our DFT code's and VASP's mean charges of an element differed by 0.01 e in the median, and by about 0.3 e at most, in perchlorates, where our DFT code's match a calculation with all the electrons."}, "notes": ["Sites are numbered by element in the order of the structure's list, and are given only where an element's atoms differ by 0.05 e or more.", "A Bader charge is not an oxidation state: in a salt it's usually smaller, and in an alloy it also counts how the atoms share the space.", "Our own script averages the atoms' charges, and gives any maximum of the density on a bond between two like atoms of a non-metal or metalloid to those atoms.", "Electrons between the atoms, as in an electride, count as an atom's unless the density has a maximum there."], "values": {"mean_charges_e": {"Ni": -0.22, "Rh": -0.57, "Zn": 0.32}, "charges_of_unlike_sites_e": {"Rh1": -0.62, "Rh2": -0.56, "Rh3": -0.54, "Zn1": 0.34, "Zn2": 0.33, "Zn3": 0.41, "Zn4": 0.33, "Zn5": 0.24, "Zn6": 0.28}, "mean_basin_volumes_Å3": {"Ni": 12.6, "Rh": 16.5, "Zn": 11.4}}, "structure": {"cell": {"a": 7.138, "b": 4.249, "c": 9.098, "beta": 108.92}, "sites": [["Ni", "2e", 0.0455, 0.25, 0.4158], ["Rh", "2e", 0.2279, 0.25, 0.0079], ["Rh", "2e", 0.4523, 0.25, 0.6058], ["Rh", "2e", 0.6484, 0.25, 0.2109], ["Zn", "2e", 0.1419, 0.25, 0.7003], ["Zn", "2e", 0.3432, 0.25, 0.3117], ["Zn", "2e", 0.5362, 0.25, 0.9124], ["Zn", "2e", 0.7553, 0.25, 0.5087], ["Zn", "2e", 0.8383, 0.25, 0.8226], ["Zn", "2e", 0.9477, 0.25, 0.1289]], "relaxed_in": "r²SCAN", "starting_structure": "a calculated one from the Alexandria database"}, "ground_state": {"method": "r²SCAN", "program": "our DFT code", "energy_above_hull_meV_per_atom": 35, "magnetic_order": "none"}, "run_times": {"this_property": ["Our DFT code, r²SCAN single point with Bader charges (20 atoms, 336 k-points): 67 s on 16 vCPUs (Intel Xeon)."]}}